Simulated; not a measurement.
{"formula": "La2Sc3Ga4", "space_group": "P2_1/c", "property": "electric field gradients and quadrupole couplings", "method": {"name": "r²SCAN", "program": "dft", "known_error": "In our tests on 74 crystals, 83 quadrupole couplings of various elements lay typically 10% from the measured ones, and within 25% four times in five, though small ones can be far off."}, "notes": ["The gradients are for atoms at rest. Vzz is the tensor's principal value of largest size. A coupling is the size of eQVzz/h, for the isotope's tabulated quadrupole moment Q (Stone, IAEA, INDC(NDS)-0833, 2021). A site's number counts its element's sites in the structure's order."], "caution": "Some of these results are doubtful; see the notes after them.", "values": {"sites": {"La": {"Vzz_1e21_V_per_m2": -8.04, "asymmetry": 0.94, "isotope": "139La", "quadrupole_coupling_size_MHz": 40.0, "highest_NQR_line_MHz": 7.77}, "Sc1": {"Vzz_1e21_V_per_m2": -1.4, "asymmetry": 0.62, "isotope": "45Sc", "quadrupole_coupling_size_MHz": 7.46, "highest_NQR_line_MHz": 1.53}, "Sc2": {"Vzz_1e21_V_per_m2": -1.11, "asymmetry": 0.78, "isotope": "45Sc", "quadrupole_coupling_size_MHz": 5.9, "highest_NQR_line_MHz": 1.18}, "Ga1": {"Vzz_1e21_V_per_m2": 3.34, "asymmetry": 0.74, "Vzz_axis": "at 14° to its shortest bond (to Ga)", "isotope": "69Ga", "quadrupole_coupling_size_MHz": 13.8, "highest_NQR_line_MHz": 7.5}, "Ga2": {"Vzz_1e21_V_per_m2": -1.88, "asymmetry": 0.69, "Vzz_axis": "at 89° to its shortest bond (to Ga)", "isotope": "69Ga", "quadrupole_coupling_size_MHz": 7.77, "highest_NQR_line_MHz": 4.19}}}, "structure": {"cell": {"a": 7.789, "b": 7.713, "c": 7.479, "beta": 107.92}, "sites": [["La", "4e", 0.3075, 0.1734, 0.4264], ["Sc", "2a", 0, 0, 0], ["Sc", "4e", 0.2486, 0.6752, 0.2509], ["Ga", "4e", -0.0003, 0.119, 0.6261], ["Ga", "4e", 0.4183, 0.54, 0.6262]], "relaxed_in": "r²SCAN", "starting_structure": "a calculated one from the Alexandria database"}, "ground_state": {"method": "r²SCAN", "program": "dft", "energy_above_hull_meV_per_atom": 0, "magnetic_order": "none"}, "notes_on_the_results": {"notes": ["By Löwdin's projections, Ga1's p orbital along the axis of Vzz holds 0.80 electrons, and the two across it 0.96 each on average; Ga2's p orbital along the axis of Vzz holds 0.97 electrons, and the two across it 0.83 each on average. These counts move charge from anions to cations, so they compare only between sites with like neighbours, and to about 0.03 electron. In our tests an imbalance of under 0.2 electron followed the gradient poorly.", "At La, Sc1 and Sc2, a coarser mesh of k-points may change the gradient by up to a quarter, or by 0.04 × 10²¹ V/m² where it is small.", "Where the asymmetry is near 1, Vzz's sign and axis say little."]}, "run_times": {"this_property": ["r²SCAN single point with electric field gradients, 2 runs (18 atoms): 34 s (240 k-points) and 54 s (490 k-points) on 16 vCPUs (AMD EPYC).", "r²SCAN single point (18 atoms, 240 k-points): 48 s on 16 vCPUs (AMD EPYC).", "Together these used 36 vCPU-minutes."]}}